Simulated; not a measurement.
{"formula": "Ba4Cu3ScO9", "space_group": "Pm-3n", "property": "electric field gradients and quadrupole couplings", "method": {"name": "r²SCAN", "program": "dft", "known_error": "In our tests on 74 crystals, 83 quadrupole couplings of various elements lay typically 10% from the measured ones, and within 25% four times in five, though small ones can be far off."}, "notes": ["The gradients are for atoms at rest. Vzz is the tensor's principal value of largest size. A coupling is the size of eQVzz/h, for the isotope's tabulated quadrupole moment Q (Stone, IAEA, INDC(NDS)-0833, 2021). A site's number counts its element's sites in the structure's order."], "caution": "Some of these results are doubtful; see the notes after them.", "values": {"sites": {"Ba": {"Vzz_1e21_V_per_m2": -11.6, "asymmetry": 0.0, "isotope": "137Ba", "quadrupole_coupling_size_MHz": 66.2, "highest_NQR_line_MHz": 33.1}, "Cu": {"Vzz_1e21_V_per_m2": 4.75, "asymmetry": 0.28, "Vzz_axis": "along ⟨100⟩ (towards a neighbouring O)", "isotope": "63Cu", "quadrupole_coupling_size_MHz": 25.3, "highest_NQR_line_MHz": 12.8}, "Sc": {"Vzz_1e21_V_per_m2": 0.0}, "O1": {"Vzz_1e21_V_per_m2": 17.0, "asymmetry": 0.0, "isotope": "17O", "quadrupole_coupling_size_MHz": 10.5, "highest_NQR_line_MHz": 3.16}, "O2": {"Vzz_1e21_V_per_m2": 8.89, "asymmetry": 0.34, "isotope": "17O", "quadrupole_coupling_size_MHz": 5.5, "highest_NQR_line_MHz": 1.62}}}, "structure": {"cell": {"a": 7.938}, "sites": [["Ba", "8e", 0.25, 0.25, 0.25], ["Cu", "6b", 0, 0.5, 0.5], ["Sc", "2a", 0, 0, 0], ["O", "6c", 0.25, 0, 0.5], ["O", "12f", 0.2665, 0, 0]], "relaxed_in": "r²SCAN", "starting_structure": "a guess, made by putting other elements into another crystal's structure, and relaxing or resizing it with learned potentials"}, "ground_state": {"method": "r²SCAN", "program": "dft", "energy_above_hull_meV_per_atom": 0, "magnetic_order": "none"}, "notes_on_the_results": {"notes": ["By Löwdin's projections, Cu's d orbitals hold 9.31 electrons, and dxy + dx²−y² − (dxz + dyz)/2 − dz² is +0.18, with z along the axis of Vzz. These counts move charge from anions to cations, so they compare only between sites with like neighbours, and to about 0.03 electron. A positive imbalance makes Vzz more positive, but uneven p orbitals, which aren't counted, often outweigh it.", "At Ba, O1 and O2, a coarser mesh of k-points may change the gradient by up to a quarter, or by 0.04 × 10²¹ V/m² where it is small.", "The remaining notes are on the crystal's structure and ground state.", "By the formula's charges, there are holes on its Cu or its anions, which r²SCAN may spread too far. So the real crystal may have moments or a gap, as most other salts with such holes do in our calculations."]}, "run_times": {"this_property": ["r²SCAN single point with electric field gradients (34 atoms, 256 k-points): 19 s on 16 vCPUs (AMD EPYC).", "r²SCAN single point with electric field gradients (34 atoms, 108 k-points): 20 s on 4 vCPUs (AMD EPYC).", "r²SCAN single point (34 atoms, 256 k-points): 20 s on 16 vCPUs (AMD EPYC).", "Together these used 12 vCPU-minutes."]}}